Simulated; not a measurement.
{"formula": "Mn2VF8", "space_group": "I-42m", "property": "magnetic ground state among collinear orders", "method": {"name": "r²SCAN+U (U = 1.7 eV on Mn and 1 eV on V)", "program": "dft", "known_error": "On oxides and halides with a U in our tests, it told rightly whether a magnet has a net moment or is an antiferromagnet in 158 of 184, missed measured ordered moments by 0.3 μB on average, and gave an order to 10 of 11 that really have none. Its competing phases and elements may have used any of our builds. Put on one zero, their energies agreed within 0.13 meV per atom in nine of ten, but about one magnetic run in fifty ended in another state."}, "notes": ["The moments are spins alone, and a site's is that within a sphere whose radius is about 0.4 of its atom's shortest bond.", "In our tests on five chlorides and bromides, the gap in r²SCAN with a U was up to 1.5 eV too narrow. We have tested no fluoride, whose gap may be several eV too narrow."], "caution": "Some of these results are doubtful; see the notes after them.", "structure": {"cell": {"a": 4.825, "c": 10.587}, "sites": [["Mn", "4e", 0, 0, 0.3263], ["V", "2a", 0, 0, 0], ["F", "8i", 0.1846, 0.1846, 0.1675], ["F", "8i", 0.2412, 0.2412, 0.4421]], "relaxed_in": "r²SCAN+U (U = 1.7 eV on Mn and 1 eV on V)", "starting_structure": "a calculated one from the Open Quantum Materials Database"}, "values": {"magnetic_order": "ferromagnetic", "kind_of_order_is_decided_in_this_method": true, "net_moment_μB_per_formula_unit": 11.0, "magnetisation_T": 1.04, "site_moments_μB": {"Mn": 4.15, "V": 1.06}, "list_of_orders": [{"order": "parallel spins", "energy_meV_per_magnetic_atom": 0}, {"order": "spins opposed in all of the Mn–V pairs at 3.45 Å, none of the Mn–Mn pairs at 3.68 Å, all at 3.77 Å, none of the Mn–V pairs at 3.88 Å and none of the Mn–Mn pairs at 4.82 Å", "energy_meV_per_magnetic_atom": 6.2}, {"order": "spins opposed in half of the Mn–V pairs at 3.45 Å, all of the Mn–Mn pairs at 3.68 Å, half at 3.77 Å, half of the Mn–V pairs at 3.88 Å and all of the Mn–Mn pairs at 4.82 Å", "energy_meV_per_magnetic_atom": 18.6}, {"order": "spins opposed in none of the Mn–V pairs at 3.45 Å, none of the Mn–Mn pairs at 3.68 Å, all at 3.77 Å, all of the Mn–V pairs at 3.88 Å and none of the Mn–Mn pairs at 4.82 Å (0.7 μB on V)", "energy_meV_per_magnetic_atom": 41}, {"order": "Mn opposed to V (spins opposed in all of the Mn–V pairs at 3.45 Å, none of the Mn–Mn pairs at 3.68 Å, none at 3.77 Å, all of the Mn–V pairs at 3.88 Å and none of the Mn–Mn pairs at 4.82 Å) (0.6 μB on V)", "energy_meV_per_magnetic_atom": 50}]}, "ground_state": {"method": "r²SCAN+U", "program": "dft", "energy_above_hull_meV_per_atom": 86}, "notes_on_the_results": {"notes": ["By their coarse meshes of k-points, the list's energies can be several meV off.", "In a separate calculation of its elastic constants at 0 K, a strain lowered the structure's energy, so it came out mechanically unstable. These values are for it undistorted.", "The crystal's relaxation began in space group I-4 with 11 atoms in the primitive cell, and ended within 0.03 Å of the higher symmetry of space group I-42m.", "The pairs that F bridges at over 140° are Mn–F–V at 3.88 Å (162°).", "This is the lowest state found from 15 collinear starts. The list's distances and energies, per Mn or V atom, are from rougher runs with fewer k-points, on the structure relaxed from parallel spins. With the two compared states relaxed and with the full k-points, the best other state lies 6.0 meV per Mn or V atom higher. The list leaves out further states, from +19.8 up.", "The electrons with a U may settle in several states, and this is the lowest that a search found in this cell."]}}